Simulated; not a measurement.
{"formula": "Sn2Sb2Te5", "space_group": "P-3m1", "property": "optical response and colour of a metal", "method": {"name": "r²SCAN+rVV10", "program": "dft", "known_error": "In our tests on 21 metals, its reflectance near 633 nm missed the measured one by 4 percentage points in the median, but by 19 to 28 in copper, TiN and AuAl₂, and in an earlier test by 38 in VN."}, "notes": ["The spectrum is that of independent particles, without local fields or spin–orbit coupling. The free electrons' damping isn't calculated, but taken as 0.1 eV. The transitions between bands are smeared by 0.1 eV, and their lifetimes, which would smooth peaks and dips, are left out.", "A reflectance is a flat surface's at normal incidence, and the colour is that of its mirror reflection in daylight. They and ε are means over polarisations. The film is free-standing and has that mean ε, and the sunlight is AM1.5G. The sphere is far smaller than the wavelength, and a value for a range is a mean over photon energy.", "Local fields would change ε most for light polarised perpendicular to its layers."], "caution": "Some of these results are doubtful; see the notes after them.", "structure": {"cell": {"a": 4.338, "c": 18.012}, "sites": [["Sn", "2c", 0, 0, 0.3293], ["Sb", "2d", "1/3", "2/3", 0.1075], ["Te", "1a", 0, 0, 0], ["Te", "2d", "1/3", "2/3", 0.4164], ["Te", "2d", "1/3", "2/3", 0.7983]], "relaxed_in": "r²SCAN+rVV10", "starting_structure": "a calculated one from the Alexandria database"}, "values": {"unscreened_plasma_energy_of_free_electrons_eV": null, "polarisation_of_plasmon_and_onset": "none, as they are those of the mean ε", "lowest_plasmon_eV": null, "interband_onset_eV": null, "reflectance_percent": {"450 nm": 71, "550 nm": 67, "633 nm": 67, "650 nm": 67}, "permittivity_at_633_nm": {"ε1": -7.6, "ε2": 38}, "interband_ε2": {"0.5 eV": 37, "0.75 eV": 42, "1 eV": 41, "1.25 eV": 48, "1.5 eV": 51, "2 eV": 36, "3 eV": 12, "5 eV": 4.8}, "plasmonic_quality_−ε1/ε2_at_633_nm": 0.2, "colour_CIELAB": {"L*": 86, "a*": 1, "b*": -3, "C*": 3}, "sunlight_absorbed_by_an_opaque_piece_percent": 34, "daylight_through_a_10_nm_film_percent": 12, "width_of_hyperbolic_range_eV": 0.0, "absorption_of_a_small_sphere_in_water_um2_per_um3": {"400 to 700 nm": 9.4, "700 to 1350 nm": 2.4}, "mean_interband_ε2_from_800_to_2500_nm": 44}, "ground_state": {"method": "r²SCAN+rVV10", "program": "dft", "energy_above_hull_meV_per_atom": 16, "magnetic_order": "none"}, "notes_on_the_results": {"notes": ["In this method it is a semimetal, whose few free carriers depend on how the Fermi level is smeared. Their plasma energy comes out about 1.2 eV (1.3 across c and 0.7 along c), which is too rough to count as a value, and the plasmon gets none either.", "Up to 8 eV, the mean ε₂ of the transitions between bands has local peaks of 53 at 1.6 eV and 5.2 at 7.3 eV. It is already over 1 at 0.3 eV, the lowest energy that is looked at, so no onset is given.", "The absorption of a small sphere of it in water has no strong, clear peak between 0.5 and 5 eV, but rises to 108 μm² per μm³ by 5 eV. The sphere's plasmon needs ε₁ near −3.5 and a small ε₂.", "From 1.59 eV to 1.87 eV, ε₁ is negative for one polarisation and positive for another, and that is the widest of several such stretches. But to count as hyperbolic it has to be larger in size than ε₂ in both, and no such range is 0.05 eV wide. Within that stretch it comes nearest at 1.72 eV, where ε is −7.3 + 43i across c and 10 + 58i along c.", "The remaining notes are on the crystal's structure and ground state.", "The ground state's bands, in r²SCAN+rVV10, touch or overlap only slightly, and that functional can close a real gap.", "Spin–orbit coupling takes the ground state's density of states at the Fermi level from 0.07 to 0.03 per eV per atom."]}, "run_times": {"this_property": ["r²SCAN+rVV10 single point with independent-particle optics (9 atoms, 300 k-points, 79 empty bands, k·p interpolation between the k-points): 65 min on 4 vCPUs (AMD EPYC)."]}}